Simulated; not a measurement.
{"formula": "MgNiAl4O8", "space_group": "R3m", "property": "band gap", "method": {"name": "HSE06, without phonons or spin–orbit coupling", "program": "dft", "known_error": "In our tests on 44 magnetic insulators of 3d metals, HSE06 missed the measured gap, mostly an edge of absorption, by 0.7 eV on average, and was usually too wide."}, "notes": ["Whether the gap is direct is judged in the zone of the magnetic cell, which is twice as large as the crystal's primitive cell and folds its bands.", "Excitations within a partly filled d shell can absorb light far below this gap.", "The remaining notes are on the crystal's structure and ground state.", "r²SCAN+U can choose the wrong magnetic order, or give one to a crystal that really has none."], "structure": {"cell": {"a": 5.691, "c": 14.063}, "sites": [["Mg", "3a", 0, 0, 0], ["Ni", "3a", 0, 0, 0.3759], ["Al", "3a", 0, 0, 0.7565], ["Al", "9b", 0.1624, 0.8376, 0.2114], ["O", "3a", 0, 0, 0.1376], ["O", "3a", 0, 0, 0.6229], ["O", "9b", 0.1612, 0.8388, 0.4693], ["O", "9b", 0.1797, 0.8203, 0.9494]], "relaxed_in": "r²SCAN+U (U = 2.4 eV on Ni)", "starting_structure": "a calculated one from the Alexandria database"}, "values": {"band_gap_eV": 5.17, "gap_type": "direct", "least_direct_gap_eV": 5.17, "sizes_of_the_largest_moments_within_atomic_spheres_μB": {"Ni": 1.68}}, "ground_state": {"method": "r²SCAN+U", "program": "dft", "energy_above_hull_meV_per_atom": 36, "band_gap_eV": 4.22, "magnetic_order": "antiferromagnetic"}, "run_times": {"this_property": ["HSE06 single point with band energies (28 atoms, 25 k-points, bands at 5 k-points, spin-polarised): 79 s on 16 vCPUs (AMD EPYC)."]}}